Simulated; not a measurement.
{"formula": "Sr5Mg4In4", "space_group": "I4/m", "property": "magnetic moments under pressure", "method": {"name": "r²SCAN, from cells of slightly less and more volume with the shape and atoms relaxed, at 0 K", "program": "dft", "known_error": "In our tests of r²SCAN on three strongly magnetic metals, the net moment's fall with pressure was within 12% of the measured one in two of them, but three times too small in YFe₂, and in 29 crystals whose d ln m/d ln V was 1 or more, another meta-GGA found no magnetic order in half, and typically differed by a factor of two in the rest."}, "caution": "The crystal's structure or ground state is in some doubt; see the notes after the results.", "structure": {"cell": {"a": 13.101, "c": 4.889}, "sites": [["Sr", "2a", 0, 0, 0], ["Sr", "8h", 0.295, 0.3638, 0], ["Mg", "8h", 0.1039, 0.568, 0], ["In", "8h", 0.0502, 0.2637, 0]], "relaxed_in": "r²SCAN", "starting_structure": "a calculated one from the Alexandria database"}, "values": {"log_moment_slope_with_log_volume": 1.8, "hydrostatic_bulk_modulus_GPa": 29.7}, "ground_state": {"method": "r²SCAN", "program": "dft", "energy_above_hull_meV_per_atom": 37, "magnetic_order": "ferrimagnetic"}, "notes_on_the_results": {"notes": ["With 2% less and more volume (steps of 0.02 in ln V), and the shape and atoms relaxed, in the same magnetic order, the pressure changes by +0.62 and −0.57 GPa, which is a bulk modulus of 29.7 GPa. Each 1% of volume changes a by 0.39% and c by 0.22%.", "The integral of the spin density's size, which is 0.13 μB per atom, changes by −3.89% when squeezed and by +3.32% when stretched, so d ln m/d ln V is 1.80. The net moment changes by −0.060 and +0.050 μB per formula unit.", "The remaining notes are on the crystal's structure and ground state.", "DFT often gives a metal weak moments that the real one lacks, so this one's may not be real."]}, "run_times": {"this_property": ["r²SCAN relaxation in a fixed cell, 7 runs (13 atoms, 320 k-points, spin-polarised): from 42 s (2 steps) to 77 s (3 steps) on 16 vCPUs (AMD EPYC), summing to 6.3 min."]}}